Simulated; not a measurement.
{"material": "amorphous Ga₀.₇Nb₀.₃O₁.₈ on Si", "family": "amorphous insulators on silicon, germanium and other cubic channels", "design": {"channel": "Si", "host": "Ga", "guest": "Nb", "share": 0.3, "nitrogen": 0}, "what": "one cell of amorphous Ga₀.₇Nb₀.₃O₁.₈", "formula": "Ga28Nb12O72", "method": "Quenched from the melt with the learned potential PET-MAD, which also gave the vibrations, and relaxed with its cell in r²SCAN (our DFT code). The gap with vibrations is from one snapshot, so its difference from the gap at rest is noisy. A gap is at Γ. It passes over one filled level for every 20 anions, and up to as many empty ones that are spread over fewer than ten atoms. The optical permittivity is from r²SCAN in VASP.", "check_against_measurements": {"summary": "This method failed its check, against internal photoemission from one group on 12 channels and photoemission from seven groups on silicon. Between channels, a change in the insulator's conduction edge over the channel's valence edge was 0.68 eV off (root mean square), where 0.5 was allowed and predicting no change gives 0.70. A change of insulator was 0.69 eV off for electrons, against 0.64, and 0.87 for holes, against 0.92. Without silica, both were about twice as far off as predicting no change. Against internal photoemission, the conduction edges of insulators other than silica lay 0.5 eV too low on silicon, on average, and 0.5 eV too high on germanium. Barriers for holes were 0.7 eV too high on average, and Al₂O₃'s and HfO₂'s on silicon 0.9 to 2.3 eV too high. Nine of the alloy channels weren't compared, SiGe among them. The channel's gap, which the barrier for electrons subtracts, is unchecked, as are the density, the permittivity and the bonds.", "properties": {}}, "caveats": ["By our own rule, a cell is partly crystallised if its cations' strongest Bragg peak is over half a perfect crystal's. Glassy ones have 0.15 to 0.4 of it, and some lie between.", "The hybrid's gaps of these glasses can miss those of real films by about 2 eV either way. Silica's is 9.9 eV against a measured 8.9 (Afanas'ev and Stesmans, 2000)."], "quench_ps": 14.4, "partly_crystallised": false, "density_g_cm3": 3.788, "optical_permittivity_zz": 2.939, "gap_ev": {"r2scan": 3.702, "hse06": 4.808, "dielectric_dependent_pbe0": 6.453, "dielectric_dependent_pbe0_with_vibrations": 6.355}, "cations": {"Ga": {"anions_around": 4.286, "median_bond_angstrom": 1.866}, "Nb": {"anions_around": 5.083, "median_bond_angstrom": 1.886}}, "largest_force_left_ev_angstrom": 0.039, "structure_from_learned_potential": {"lattice_angstrom": [[12.221, 0.0, 0.0], [0.0, 12.221, 0.0], [0.0, 0.0, 12.221]], "sites_fractional": [["Nb", 0.0648, 0.032, 0.3893], ["Ga", 0.9318, 0.9437, 0.7677], ["O", 0.0971, 0.9461, 0.7979], ["Ga", 0.8323, 0.8939, 0.302], ["O", 0.037, 0.4701, 0.337], ["O", 0.4416, 0.1644, 0.3482], ["Nb", 0.3476, 0.3311, 0.8955], ["Nb", 0.3297, 0.082, 0.2901], ["Nb", 0.6019, 0.1858, 0.0602], ["O", 0.9011, 0.3131, 0.8616], ["Ga", 0.8002, 0.6055, 0.0804], ["O", 0.6247, 0.584, 0.5118], ["O", 0.0831, 0.8212, 0.0171], ["O", 0.1789, 0.6131, 0.9965], ["O", 0.3606, 0.9407, 0.2445], ["O", 0.6973, 0.247, 0.9407], ["O", 0.0999, 0.7354, 0.7849], ["O", 0.0353, 0.2771, 0.153], ["O", 0.0766, 0.427, 0.7966], ["Nb", 0.5604, 0.5492, 0.3774], ["O", 0.4785, 0.4197, 0.3672], ["O", 0.5264, 0.8352, 0.1186], ["O", 0.3041, 0.7434, 0.8459], ["Nb", 0.72, 0.2572, 0.5548], ["O", 0.0341, 0.406, 0.5602], ["Ga", 0.6223, 0.3297, 0.8301], ["O", 0.0517, 0.2332, 0.3861], ["O", 0.1191, 0.6415, 0.434], ["O", 0.6929, 0.8531, 0.3109], ["O", 0.8882, 0.0014, 0.3929], ["O", 0.4992, 0.0914, 0.0113], ["Ga", 0.2115, 0.6507, 0.1513], ["Nb", 0.9593, 0.4467, 0.9071], ["Ga", 0.2022, 0.4482, 0.0499], ["O", 0.2394, 0.3049, 0.0056], ["O", 0.3344, 0.1565, 0.8949], ["Ga", 0.8072, 0.9947, 0.0503], ["Ga", 0.3762, 0.8708, 0.112], ["O", 0.0152, 0.633, 0.6063], ["Ga", 0.7588, 0.5474, 0.5686], ["Ga", 0.9439, 0.6723, 0.7278], ["Nb", 0.5863, 0.7704, 0.9811], ["O", 0.2363, 0.5087, 0.1795], ["O", 0.8904, 0.9407, 0.6307], ["O", 0.3233, 0.9684, 0.0074], ["O", 0.3264, 0.9574, 0.7736], ["Ga", 0.018, 0.1352, 0.1155], ["O", 0.8788, 0.5426, 0.1849], ["O", 0.8858, 0.9216, 0.1561], ["Ga", 0.6802, 0.0906, 0.7275], ["Ga", 0.8247, 0.4984, 0.3125], ["O", 0.9185, 0.9445, 0.9277], ["O", 0.7143, 0.0861, 0.581], ["O", 0.6988, 0.0869, 0.1128], ["Ga", 0.6108, 0.7665, 0.2288], ["Ga", 0.8367, 0.189, 0.9065], ["O", 0.5158, 0.6758, 0.3055], ["Ga", 0.0623, 0.7527, 0.3545], ["Ga", 0.7272, 0.5643, 0.8327], ["O", 0.5622, 0.2701, 0.1805], ["Ga", 0.9787, 0.7957, 0.142], ["O", 0.8481, 0.3457, 0.314], ["O", 0.5467, 0.0567, 0.7844], ["O", 0.8081, 0.5935, 0.7033], ["O", 0.0468, 0.0539, 0.2373], ["O", 0.2228, 0.5252, 0.6139], ["O", 0.4981, 0.3053, 0.9163], ["O", 0.0279, 0.0854, 0.5302], ["O", 0.6243, 0.4698, 0.797], ["O", 0.1475, 0.2534, 0.6286], ["Ga", 0.0702, 0.9526, 0.9468], ["Ga", 0.3388, 0.6424, 0.9558], ["O", 0.89, 0.1283, 0.0338], ["O", 0.6748, 0.6884, 0.1085], ["O", 0.4913, 0.659, 0.955], ["O", 0.6395, 0.2598, 0.4294], ["O", 0.2345, 0.7847, 0.6159], ["Ga", 0.0744, 0.6949, 0.9282], ["O", 0.2989, 0.3535, 0.755], ["Ga", 0.0083, 0.5321, 0.4785], ["Ga", 0.2629, 0.115, 0.0222], ["O", 0.6504, 0.2444, 0.7061], ["Ga", 0.5297, 0.2836, 0.3277], ["O", 0.8991, 0.7172, 0.0338], ["Ga", 0.864, 0.0491, 0.5376], ["O", 0.0476, 0.4399, 0.0219], ["O", 0.7049, 0.7019, 0.8904], ["O", 0.1113, 0.7416, 0.2111], ["O", 0.9251, 0.7709, 0.2932], ["Ga", 0.8273, 0.8008, 0.9242], ["O", 0.8582, 0.5571, 0.4506], ["O", 0.3267, 0.7293, 0.0923], ["Nb", 0.2232, 0.8345, 0.7581], ["O", 0.6767, 0.5112, 0.2956], ["O", 0.8078, 0.0814, 0.8058], ["O", 0.971, 0.6004, 0.8623], ["O", 0.3325, 0.4832, 0.9469], ["Nb", 0.1614, 0.3977, 0.6751], ["O", 0.1149, 0.0804, 0.0108], ["O", 0.5011, 0.878, 0.9074], ["Ga", 0.1642, 0.6587, 0.5793], ["O", 0.2837, 0.1515, 0.1656], ["O", 0.8713, 0.2149, 0.5416], ["Ga", 0.0264, 0.2446, 0.538], ["O", 0.808, 0.5074, 0.9559], ["O", 0.0944, 0.8867, 0.4112], ["O", 0.7197, 0.8894, 0.983], ["Nb", 0.4305, 0.0145, 0.8722], ["O", 0.8852, 0.7959, 0.7869], ["O", 0.2189, 0.0758, 0.3932], ["Nb", 0.9963, 0.3348, 0.2887], ["O", 0.7489, 0.3995, 0.5822]]}, "structure_after_r2scan": {"lattice_angstrom": [[12.596, 0.17, -0.262], [0.17, 12.009, -0.246], [-0.262, -0.246, 12.24]], "sites_fractional": [["Nb", 0.0636, 0.0464, 0.3848], ["Ga", 0.8814, 0.9582, 0.7809], ["O", 0.1403, 0.9502, 0.8229], ["Ga", 0.8434, 0.8939, 0.2933], ["O", 0.0349, 0.4565, 0.3452], ["O", 0.4417, 0.1673, 0.3517], ["Nb", 0.3478, 0.3375, 0.9015], ["Nb", 0.3333, 0.0841, 0.2864], ["Nb", 0.6039, 0.1934, 0.054], ["O", 0.8997, 0.3156, 0.8503], ["Ga", 0.7981, 0.599, 0.0825], ["O", 0.6328, 0.5789, 0.5069], ["O", 0.0721, 0.8079, 0.0075], ["O", 0.1875, 0.6046, 0.9801], ["O", 0.365, 0.9388, 0.2424], ["O", 0.6971, 0.262, 0.9406], ["O", 0.0944, 0.7385, 0.7647], ["O", 0.0813, 0.289, 0.1571], ["O", 0.078, 0.4367, 0.8125], ["Nb", 0.5693, 0.5447, 0.3704], ["O", 0.4784, 0.4235, 0.3618], ["O", 0.5287, 0.8338, 0.1187], ["O", 0.2968, 0.7394, 0.8471], ["Nb", 0.7208, 0.2527, 0.5584], ["O", 0.0294, 0.4112, 0.5726], ["Ga", 0.6104, 0.3325, 0.8312], ["O", 0.0696, 0.2408, 0.4163], ["O", 0.104, 0.6475, 0.448], ["O", 0.7064, 0.8621, 0.2973], ["O", 0.8926, 0.0005, 0.3941], ["O", 0.511, 0.0871, 0.0117], ["Ga", 0.2083, 0.6395, 0.1333], ["Nb", 0.9526, 0.4543, 0.9015], ["Ga", 0.1599, 0.3994, 0.0902], ["O", 0.2371, 0.3094, 0.9971], ["O", 0.3375, 0.1462, 0.8985], ["Ga", 0.8219, 0.0031, 0.0498], ["Ga", 0.3814, 0.8617, 0.1111], ["O", 0.983, 0.648, 0.5993], ["Ga", 0.7652, 0.5408, 0.5622], ["Ga", 0.9264, 0.683, 0.7278], ["Nb", 0.5864, 0.7685, 0.9799], ["O", 0.2222, 0.4995, 0.1796], ["O", 0.913, 0.9507, 0.6435], ["O", 0.3363, 0.9564, 0.0012], ["O", 0.3508, 0.9484, 0.7593], ["Ga", 0.0282, 0.1499, 0.1083], ["O", 0.8683, 0.5231, 0.1832], ["O", 0.9046, 0.9295, 0.1555], ["Ga", 0.6685, 0.0942, 0.7212], ["Ga", 0.8231, 0.4728, 0.3066], ["O", 0.9266, 0.9598, 0.9272], ["O", 0.7218, 0.0803, 0.5836], ["O", 0.7146, 0.1038, 0.0978], ["Ga", 0.6203, 0.7675, 0.2263], ["Ga", 0.8314, 0.2041, 0.9103], ["O", 0.5358, 0.677, 0.3014], ["Ga", 0.065, 0.7475, 0.3475], ["Ga", 0.7199, 0.5608, 0.8226], ["O", 0.5625, 0.267, 0.1819], ["Ga", 0.9823, 0.7881, 0.1356], ["O", 0.8658, 0.3218, 0.3037], ["O", 0.5443, 0.0635, 0.7789], ["O", 0.7999, 0.5937, 0.7025], ["O", 0.0123, 0.1188, 0.2512], ["O", 0.1915, 0.5391, 0.6363], ["O", 0.4986, 0.2937, 0.9167], ["O", 0.0353, 0.0803, 0.5292], ["O", 0.6122, 0.4726, 0.7945], ["O", 0.1239, 0.2522, 0.6615], ["Ga", 0.0717, 0.945, 0.948], ["Ga", 0.3395, 0.6389, 0.9538], ["O", 0.8998, 0.1484, 0.0324], ["O", 0.6746, 0.6821, 0.1056], ["O", 0.4876, 0.6666, 0.9511], ["O", 0.6412, 0.2606, 0.4314], ["O", 0.2174, 0.7986, 0.614], ["Ga", 0.092, 0.6884, 0.9034], ["O", 0.2949, 0.3539, 0.7598], ["Ga", 0.0045, 0.5334, 0.4826], ["Ga", 0.2693, 0.0984, 0.0177], ["O", 0.6449, 0.2479, 0.702], ["Ga", 0.5298, 0.2818, 0.3278], ["O", 0.8868, 0.7115, 0.042], ["Ga", 0.8731, 0.0439, 0.5393], ["O", 0.0261, 0.4465, 0.0273], ["O", 0.6972, 0.6997, 0.8876], ["O", 0.1098, 0.7265, 0.2037], ["O", 0.9293, 0.7646, 0.2836], ["Ga", 0.8187, 0.7877, 0.9303], ["O", 0.8558, 0.5371, 0.4456], ["O", 0.327, 0.7195, 0.095], ["Nb", 0.2358, 0.8463, 0.7592], ["O", 0.6777, 0.4825, 0.2955], ["O", 0.7885, 0.0833, 0.8147], ["O", 0.9651, 0.6129, 0.8596], ["O", 0.3633, 0.4839, 0.9402], ["Nb", 0.1553, 0.4025, 0.6917], ["O", 0.1244, 0.067, 0.0288], ["O", 0.5165, 0.8819, 0.902], ["Ga", 0.1307, 0.6777, 0.6057], ["O", 0.2958, 0.1516, 0.1587], ["O", 0.8717, 0.2075, 0.5472], ["Ga", 0.0175, 0.2475, 0.5569], ["O", 0.8062, 0.5102, 0.9451], ["O", 0.0936, 0.8967, 0.3732], ["O", 0.7306, 0.8939, 0.9897], ["Nb", 0.4404, 0.0169, 0.8682], ["O", 0.8566, 0.8051, 0.7899], ["O", 0.2146, 0.0806, 0.3702], ["Nb", 0.0114, 0.3148, 0.2982], ["O", 0.7573, 0.3939, 0.5922]]}, "run_times": ["r²SCAN and HSE06 on the channel's crystal in our DFT code (8 atoms): 26 s on 16 vCPUs (Intel Xeon).", "melt, quench and vibrations of the glass with PET-MAD, 6 runs (112 atoms): 2,828 to 3,188 s each on 4 vCPUs (AMD EPYC).", "r²SCAN relaxation of the glass in our DFT code, 6 runs (112 atoms): 239 to 652 s each on 16 vCPUs (AMD EPYC).", "levels of the glass in our DFT code, once with HSE06 and twice with dielectric-dependent PBE0, 6 runs (112 atoms): 345 to 724 s each on 16 vCPUs (AMD EPYC, Intel Xeon).", "melt and quench of the insulator on the channel with PET-MAD, 10 runs (227 atoms): 725 to 1,385 s each on 16 vCPUs (AMD EPYC, Intel Xeon).", "r²SCAN relaxation of the stack in our DFT code, 10 runs (227 atoms): 119 to 285 s each on 16 vCPUs (AMD EPYC, Intel Xeon)."]}